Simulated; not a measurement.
{"formula": "Os", "space_group": "P6_3/mmc", "property": "relaxed structure and ground state", "method": {"name": "optB86b-vdW", "program": "VASP 6.6.1", "in_general": "The crystal is relaxed with density functional theory in VASP, a plane-wave PAW code, using optB86b-vdW, a nonlocal van der Waals functional, with spin. DFT starts from a learned potential's guess (PET-MAD or PET-OMat) where that lies near the starting structure, and from the starting structure too where the guess goes far. A few collinear magnetic orders are tried wherever a moment survives, and the relaxation keeps the starting symmetry unless such an order lowers it. All this is at 0 K, for perfectly ordered crystals, without zero-point energy, spin–orbit coupling or a Hubbard U. VASP gives the energies, forces and stresses, and our own optimiser moves the atoms and the cell, with the stress corrected for the finite cutoff."}, "values": {"volume_Å3_per_atom": 14.12, "density_g_per_cm3": 22.36, "formation_energy_eV_per_atom": 0.0, "band_gap_eV": 0.0, "magnetic_order": "none"}, "structure": {"cell": {"a": 2.744, "c": 4.331}, "sites": [["Os", "2c", "1/3", "2/3", 0.25]], "relaxed_in": "optB86b-vdW", "starting_structure": "a measured one from the Crystallography Open Database", "before_relaxation": {"space_group": "P6_3/mmc", "cell": {"a": 2.734, "c": 4.32}, "sites": [["Os", "2c", "1/3", "2/3", 0.25]]}}, "measured": ["Measured at an unlisted temperature: a = 2.734 Å and c = 4.320 Å (Zapiski Vserossijskogo Mineralogicheskogo Obshchestva 127, 41, 1998; COD 9017843). The relaxed volume is 1.0% larger."], "notes_on_the_results": {"notes": ["Relaxed Os: space group P6_3/mmc, 2 atoms in the primitive cell, 14.12 Å³ per atom, 22.36 g/cm³", "Neighbours: Os has 12 Os (6 at 2.68 and 6 at 2.74 Å) [anticuboctahedron].", "Formation energy: 0.000 eV per atom, from hcp Os (space group P6_3/mmc).", "Magnetism: no moments. No lower state came from starting with parallel spins.", "Band gap (optB86b-vdW): none, so it is a metal. The density of states at the Fermi level, averaged over about 0.1 eV, is 0.60 per eV per atom."]}, "run_times": {"this_calculation": ["VASP, optB86b-vdW single point, 3 runs (2 atoms, light settings): from 13 s (1,764 k-points) to 27 s (1,764 k-points, spin-polarised) on 16 vCPUs, summing to 56 s.", "The learned potential PET-OMat, finite-difference Hessian to precondition DFT's relaxation, 2 runs (2 atoms): 9 s each on 4 vCPUs (AMD EPYC).", "VASP, optB86b-vdW relaxation, 2 runs (2 atoms): 40 s (4,332 k-points, 2 steps) and 48 s (2,025 k-points, 3 steps) on 16 vCPUs (AMD EPYC).", "VASP, optB86b-vdW single point with band energies (2 atoms, 1,764 k-points, bands at 300 k-points): 34 s on 16 vCPUs (AMD EPYC).", "Together these used 49 vCPU-minutes."]}}